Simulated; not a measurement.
{"formula": "LiYS2", "space_group": "R-3m", "property": "refractive index and optical absorption", "method": {"name": "r²SCAN by independent particles, moved to HSE06's gap, without excitons, local fields, phonons or spin–orbit coupling", "program": "dft", "known_error": "In our tests on 54 crystals with direct gaps over 1.2 eV, it missed the refractive index measured below the gap by 3% on average, while Abbe numbers were about a quarter too high, and absorption near the edge was often only half the measured."}, "notes": ["The onsets share the error of HSE06's gap. In our tests on 150 semiconductors to which it gave 1 to 4 eV, HSE06 missed the measured gap by 0.3 eV on average, and was up to about 1 eV too narrow in ionic ones.", "Coordinates of k are in the reciprocal axes of the conventional cell.", "The remaining notes are on the crystal's structure and ground state.", "The gap in r²SCAN is typically 20 to 30% too narrow, by our tests."], "structure": {"cell": {"a": 3.909, "c": 18.524}, "sites": [["Li", "3a", 0, 0, 0], ["Y", "3b", 0, 0, 0.5], ["S", "6c", 0, 0, 0.2499]], "relaxed_in": "r²SCAN", "starting_structure": "a calculated one from the Materials Project"}, "values": {"refractive_index_at_long_wavelengths": 2.3, "electronic_permittivity": 5.28, "refractive_index_at_589_nm": 2.41, "refractive_index_at_589_nm_by_polarisation": {"across c": 2.44, "along c": 2.34}, "birefringence_at_long_wavelengths": 0.084, "birefringence_at_589_nm": 0.102, "abbe_number": 16, "onset_of_direct_absorption_at_1_per_μm_eV": 4.01, "onset_above_band_gap_eV": 1.11, "onset_of_direct_absorption_at_10_per_μm_eV": 4.04, "direct_absorption_at_589_nm_per_μm": 0, "efficiency_of_an_ideal_solar_cell_0.5_μm_thick_by_direct_absorption_percent": 0.0}, "ground_state": {"method": "r²SCAN", "program": "dft", "energy_above_hull_meV_per_atom": 0, "magnetic_order": "none"}, "notes_on_the_results": {"notes": ["Every transition is moved up by 0.62 eV, which makes the least direct gap 4.01 eV, as in HSE06. The band gap in HSE06 is 2.90 eV, and without phonons nothing is absorbed between the two.", "The transition across r²SCAN's least direct gap, at the zone-boundary point k = (0, 0.5, 1), is allowed: its Kane energy 2|p|²/m is 2.25 eV, as a mean over polarisations (1.1 across c and 4.5 along c).", "Up to 11 eV, the mean ε₂, smoothed, has peaks of 9.7 at 4.7 eV and 10 at 7.0 eV.", "Sunlight (AM1.5G) offers 2.4 mA/cm² above the band gap of 2.90 eV, of which a film 500 nm thick on a mirror, with no reflection at its front, absorbs 0.0 by direct transitions. With only the radiative loss of a perfect absorber with that gap, a film's efficiency would be 0.0%. With so indirect a gap a real film also absorbs with a phonon's help, as silicon does, and could be far more efficient."]}, "run_times": {"this_property": ["HSE06 single point with band energies (4 atoms, 108 k-points, bands at 4 k-points): 7 s on 16 vCPUs (AMD EPYC).", "r²SCAN single point with independent-particle optics, 2 runs (4 atoms, 196 k-points): 4 s (1 k-point for the optics, 14 empty bands) and 21 s (22 empty bands) on 4 vCPUs (AMD EPYC).", "Together these used 3.5 vCPU-minutes."]}}